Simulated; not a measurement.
{"formula": "Ag3BiF8", "space_group": "P2", "property": "phonon spectrum", "method": {"name": "harmonic phonons by finite displacements in r²SCAN", "program": "Our DFT code for the forces and phonopy 4.13 for the interpolation, with our own scripts for the force constants and sums", "known_error": "In our tests of r²SCAN, 11 of 136 crystals with a measured structure had an imaginary mode, and in 7 crystals whose lowest mode was at 20i to 73i cm⁻¹, VASP's lay within 9 cm⁻¹ of it."}, "notes": ["The force constants are from frozen waves at 8 distinct wavevectors, on a superlattice that is at least 11 Å across.", "The electrons are smeared by 0.15 eV, which weakens any anomaly that comes from the Fermi surface.", "The zone's boundary is listed only where a wave doubles the cell.", "The k-points can move a metal's low modes far: in our tests a denser mesh raised one by half in one metal, and made a large imaginary one real in another.", "The spectrum is that of this magnetic state, and weak moments that the real metal lacks could hide an instability.", "The dispersion's lines are in the reciprocal axes of the conventional cell, and run from Γ up to the wave that doubles the primitive cell. A point with * is interpolated, which is least sure for the lowest branches, and can make a real mode imaginary.", "A negative frequency is an imaginary one.", "Wavevectors q are in the reciprocal axes of the conventional cell.", "The vibrations are calculated without spin–orbit coupling, which can shift them with such heavy atoms.", "The remaining notes are on the crystal's structure and ground state.", "Without a U, r²SCAN can turn an insulating oxide or halide with moments into a metal.", "r²SCAN can give a metal moments that are too large, or that the real one lacks, and can choose the wrong order."], "caution": "Some of these results are doubtful; see the notes after them.", "values": {"has_imaginary_modes": true, "most_imaginary_frequency_cm-1": -149, "most_imaginary_at": "q = (0, 1/2, 0)", "highest_frequency_cm-1": 439, "optical_frequencies_at_gamma_cm-1": [-80, -31, 39, 64, 74, 80, 85, 101, 107, 117, 125, 133, 136, 157, 162, 172, 177, 194, 216, 223, 238, 250, 257, 258, 286, 297, 305, 325, 329, 363, 366, 376, 437], "frequencies_at_zone_boundary_cm-1": {"q = (0, 1/2, 0)": [-149, -17, -7, 27, 48, 53, 60, 64, 78, 89, 101, 109, 112, 115, 132, 135, 156, 167, 176, 202, 212, 220, 227, 240, 257, 263, 271, 286, 295, 308, 316, 332, 362, 363, 377, 439], "q = (0, 1/2, 1/2)": [-141, -15, 11, 32, 43, 56, 59, 68, 81, 85, 87, 111, 112, 113, 130, 135, 160, 167, 175, 190, 204, 229, 238, 238, 258, 268, 268, 278, 280, 314, 325, 327, 361, 368, 383, 439], "q = (1/2, 1/2, 0)": [-127, 16, 31, 47, 47, 51, 59, 66, 72, 90, 97, 108, 117, 121, 125, 136, 152, 165, 169, 198, 212, 213, 227, 239, 248, 252, 265, 282, 282, 312, 320, 331, 349, 372, 403, 428], "q = (1/2, 1/2, 1/2)": [-125, 14, 28, 34, 36, 54, 67, 74, 91, 93, 98, 102, 108, 120, 126, 140, 148, 160, 175, 187, 214, 221, 227, 232, 249, 254, 265, 268, 285, 313, 326, 330, 360, 365, 399, 431], "q = (0, 0, 1/2)": [-91, -39, 16, 41, 44, 55, 56, 67, 75, 78, 86, 108, 119, 119, 131, 140, 160, 161, 171, 182, 206, 208, 232, 241, 250, 260, 268, 270, 282, 308, 332, 340, 360, 369, 383, 437], "q = (1/2, 0, 1/2)": [-77, -6, 19, 22, 47, 49, 61, 70, 81, 90, 95, 107, 110, 117, 130, 142, 145, 164, 177, 185, 220, 225, 232, 233, 257, 261, 266, 269, 272, 314, 322, 333, 353, 365, 400, 430], "q = (1/2, 0, 0)": [-49, -24, 32, 40, 47, 51, 61, 69, 78, 86, 96, 100, 113, 118, 137, 142, 161, 163, 168, 181, 188, 222, 232, 240, 262, 265, 268, 276, 285, 311, 318, 320, 353, 374, 404, 427]}, "dispersion_cm-1": {"(ζ, 0, 0)": {"ζ = 0": [-80, -31, 0, 0, 0, 39, 64, 74, 80, 85, 101, 107, 117, 125, 133, 136, 157, 162, 172, 177, 194, 216, 223, 238, 250, 257, 258, 286, 297, 305, 325, 329, 363, 366, 376, 437], "ζ = 1/4*": [-65, -30, 18, 26, 41, 48, 61, 72, 80, 82, 95, 106, 115, 120, 137, 141, 157, 161, 170, 180, 188, 226, 230, 234, 250, 261, 274, 276, 286, 309, 318, 340, 344, 373, 390, 433], "ζ = 1/2": [-49, -24, 32, 40, 47, 51, 61, 69, 78, 86, 96, 100, 113, 118, 137, 142, 161, 163, 168, 181, 188, 222, 232, 240, 262, 265, 268, 276, 285, 311, 318, 320, 353, 374, 404, 427]}, "(0, ζ, 0)": {"ζ = 0": [-80, -31, 0, 0, 0, 39, 64, 74, 80, 85, 101, 107, 117, 125, 133, 136, 157, 162, 172, 177, 194, 216, 223, 238, 250, 257, 258, 286, 297, 305, 325, 329, 363, 366, 376, 437], "ζ = 1/4*": [-122, -23, -4, 25, 35, 42, 62, 68, 80, 88, 102, 108, 115, 117, 134, 134, 156, 166, 175, 191, 204, 220, 230, 233, 255, 258, 264, 289, 294, 306, 321, 330, 363, 364, 377, 438], "ζ = 1/2": [-149, -17, -7, 27, 48, 53, 60, 64, 78, 89, 101, 109, 112, 115, 132, 135, 156, 167, 176, 202, 212, 220, 227, 240, 257, 263, 271, 286, 295, 308, 316, 332, 362, 363, 377, 439]}, "(0, 0, ζ)": {"ζ = 0": [-80, -31, 0, 0, 0, 39, 64, 74, 80, 85, 101, 107, 117, 125, 133, 136, 157, 162, 172, 177, 194, 216, 223, 238, 250, 257, 258, 286, 297, 305, 325, 329, 363, 366, 376, 437], "ζ = 1/4*": [-85, -38, 13, 29, 35, 47, 63, 69, 73, 80, 96, 110, 117, 119, 133, 138, 160, 164, 168, 179, 198, 215, 231, 239, 247, 258, 260, 281, 285, 309, 326, 347, 349, 373, 379, 437], "ζ = 1/2": [-91, -39, 16, 41, 44, 55, 56, 67, 75, 78, 86, 108, 119, 119, 131, 140, 160, 161, 171, 182, 206, 208, 232, 241, 250, 260, 268, 270, 282, 308, 332, 340, 360, 369, 383, 437]}}, "density_of_states": {"bin_width_cm-1": 25, "percent_of_modes": [3, 7, 8, 8, 9, 6, 7, 4, 5, 7, 8, 4, 5, 4, 4, 3, 0, 3], "percent_imaginary": 4.8}, "mean_frequency_cm-1": null, "zero_point_energy_meV_per_atom": null, "vibrational_entropy_J_per_K_mol_atoms": null, "isochoric_heat_capacity_J_per_K_mol_atoms": null}, "structure": {"cell": {"a": 5.564, "b": 7.062, "c": 6.303, "beta": 116}, "sites": [["Ag", "1a", 0, 0, 0], ["Ag", "1b", 0, 0.2503, 0.5], ["Ag", "1c", 0.5, 0.4784, 0], ["Bi", "1b", 0, 0.7447, 0.5], ["F", "2e", 0.1918, 0.9987, 0.3849], ["F", "2e", 0.2078, 0.2547, 0.8721], ["F", "2e", 0.2092, 0.7069, 0.9006], ["F", "2e", 0.2695, 0.5131, 0.5404]], "relaxed_in": "r²SCAN", "starting_structure": "a calculated one from the Alexandria database"}, "ground_state": {"method": "r²SCAN", "program": "our DFT code", "energy_above_hull_meV_per_atom": 123, "magnetic_order": "ferromagnetic"}, "notes_on_the_results": {"notes": ["The imaginary modes weren't calculated again with more k-points, although too few can make one where the bands are steep.", "There are imaginary modes at 8 of the 8 wavevectors that were calculated. The lowest calculated mode is 149i cm⁻¹ at q = (0, 1/2, 0). It has 94% of its kinetic energy on F, and moves the atoms mostly along b. F moves furthest. So in r²SCAN the crystal would distort at 0 K, but that functional can invent such a mode in a magnetic metal. In our test it gave a stable ferromagnet (hcp Co) a mode of about 250i cm⁻¹ in two codes, where PBEsol has a real one at 266 cm⁻¹.", "The sums over the modes don't count as values, since they need every mode to be real. With every imaginary mode, which is 4.8% of all, taken as a real one of the same size, the sums over the zone give a mean frequency of 186 cm⁻¹, a zero-point energy of 34.6 meV per atom, and at 298 K an entropy of 35.5 and a heat capacity of 22.9 J/(K·mol of atoms). The lowest gap in the spectrum runs from 297 to 305 cm⁻¹.", "It's calculated as a metal, without LO–TO splitting, so if the real crystal has a gap, the top of each band of modes may be too low.", "The forces are those of its calculated ferromagnetic order at 0 K.", "The remaining notes are on the crystal's structure and ground state.", "The crystal's relaxation began in space group C222 with 12 atoms in the primitive cell, and didn't keep that symmetry."]}, "run_times": {"this_property": ["Our DFT code, r²SCAN single point, 173 runs (spin-polarised): from 29 s (12 atoms, 320 k-points) to 4.7 min (24 atoms, 160 k-points) on 16 vCPUs, summing to 7.0 h.", "phonopy, phonon spectrum and thermal properties from given force constants (12 atoms): 1 s on 4 vCPUs (AMD EPYC).", "phonopy, phonon density of states from given force constants (12 atoms): 1 s on 4 vCPUs (AMD EPYC).", "phonopy, phonon dispersion from given force constants (12 atoms): 1 s on 4 vCPUs (AMD EPYC).", "Together these used 112 vCPU-hours."]}}